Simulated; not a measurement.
{"formula": "Li6Fe2O7", "space_group": "P-1", "property": "electric field gradients and quadrupole couplings", "method": {"name": "r²SCAN+U (U = 2.5 eV on Fe)", "program": "dft", "known_error": "In our tests on 74 crystals, none a known magnet or with a U, 83 quadrupole couplings lay typically 10% from the measured ones, but small ones can be far off, and in four salts with nearly degenerate d orbitals Fe's Mössbauer splittings were mostly 1.6 to 3 times too large."}, "notes": ["The gradients are for atoms at rest. Vzz is the tensor's principal value of largest size. A coupling is the size of eQVzz/h, for the isotope's tabulated quadrupole moment Q (Stone, IAEA, INDC(NDS)-0833, 2021). A site's number counts its element's sites in the structure's order.", "The gradients are those of the magnetic state, whose order, uneven filling of the orbitals or slight distortion can give a site a gradient or an asymmetry that the structure's symmetry forbids. Where it makes a site's atoms differ, the largest is given. An NQR line leaves out the hyperfine field of that order, which would split it.", "The remaining notes are on the crystal's structure and ground state.", "In our tests on oxides, the gap in r²SCAN with a U missed measured ones by 0.5 eV on average, and was about as often too wide as too narrow.", "r²SCAN+U can choose the wrong magnetic order, or give one to a crystal that really has none."], "caution": "The crystal's structure or ground state is in some doubt; see the notes after the results.", "structure": {"cell": {"a": 4.966, "b": 5.169, "c": 5.598, "alpha": 89.23, "beta": 71.77, "gamma": 83.86}, "sites": [["Li", "2i", 0.2734, 0.568, 0.4349], ["Li", "2i", 0.2726, 0.1275, 0.1618], ["Li", "2i", 0.3105, 0.1272, 0.6963], ["Fe", "2i", 0.2346, 0.659, 0.9411], ["O", "1a", 0, 0, 0], ["O", "2i", 0.011, 0.503, 0.7737], ["O", "2i", 0.4771, 0.7564, 0.6451], ["O", "2i", 0.453, 0.7424, 0.1264]], "relaxed_in": "r²SCAN+U (U = 2.5 eV on Fe)", "starting_structure": "a calculated one from the Open Quantum Materials Database"}, "values": {"sites": {"Li1": {"Vzz_1e21_V_per_m2": -0.118, "asymmetry": 0.63, "Vzz_axis": "towards a neighbouring O", "isotope": "7Li", "quadrupole_coupling_size_MHz": 0.114, "highest_NQR_line_MHz": 0.061}, "Li2": {"Vzz_1e21_V_per_m2": -0.148, "asymmetry": 0.76, "Vzz_axis": "towards a neighbouring O", "isotope": "7Li", "quadrupole_coupling_size_MHz": 0.143, "highest_NQR_line_MHz": 0.078}, "Li3": {"Vzz_1e21_V_per_m2": 0.147, "asymmetry": 0.39, "Vzz_axis": "at 17° to its shortest bond (to O)", "isotope": "7Li", "quadrupole_coupling_size_MHz": 0.142, "highest_NQR_line_MHz": 0.073}, "Fe": {"Vzz_1e21_V_per_m2": 1.9, "asymmetry": 0.58}, "O1": {"Vzz_1e21_V_per_m2": 8.69, "asymmetry": 0.11, "isotope": "17O", "quadrupole_coupling_size_MHz": 5.38, "highest_NQR_line_MHz": 1.61}, "O2": {"Vzz_1e21_V_per_m2": -5.26, "asymmetry": 0.45, "isotope": "17O", "quadrupole_coupling_size_MHz": 3.26, "highest_NQR_line_MHz": 0.942}, "O3": {"Vzz_1e21_V_per_m2": 8.5, "asymmetry": 0.07, "isotope": "17O", "quadrupole_coupling_size_MHz": 5.26, "highest_NQR_line_MHz": 1.58}, "O4": {"Vzz_1e21_V_per_m2": 7.54, "asymmetry": 0.6, "isotope": "17O", "quadrupole_coupling_size_MHz": 4.67, "highest_NQR_line_MHz": 1.32}}}, "ground_state": {"method": "r²SCAN+U", "program": "dft", "energy_above_hull_meV_per_atom": 0, "magnetic_order": "antiferromagnetic"}, "notes_on_the_results": {"notes": ["The remaining notes are on the crystal's structure and ground state.", "The electrons with a U may settle in several states, and this is the lowest that a search found in this cell."]}, "run_times": {"this_property": ["r²SCAN+U single point with electric field gradients (30 atoms, 168 k-points, spin-polarised): 32 s on 16 vCPUs (Intel Xeon)."]}}